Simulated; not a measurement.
{"formula": "Ca2Rh4PtB4", "space_group": "Fmmm", "property": "relaxed structure and formation energy", "method": {"name": "r²SCAN", "program": "dft", "known_error": "On alloys and other crystals with few anions or none in our tests, it missed measured formation enthalpies by 0.05 eV per atom and volumes by 1.5% on average. Its competing phases and elements may have used any of our builds. Put on one zero, their energies agreed within 0.13 meV per atom in nine of ten, but about one magnetic run in fifty ended in another state."}, "notes": ["A learned potential took the relaxation's first steps, and DFT finished it. No distortion of lower symmetry was looked for, except any that an order of spins or orbitals brings, so the crystal may be unstable against one.", "The values with spin–orbit coupling rest on a further run, with no atom moved. All the others leave it out.", "The hull is built from a list of measured and predicted phases of these elements, in the same method. Most of those were relaxed by a learned potential and then loosely by DFT, which in a few left the potential's cell as it was.", "In our tests the cohesive energies of 22 transition metals missed by 0.4 eV per atom on average, and a compound carries its elements' errors in proportion.", "The states at the Fermi level are averaged over about 0.1 eV.", "A label such as Rh1 counts that element's sites, in the structure's order.", "Our list of phases has no other structure of this formula, so none was compared."], "values": {"formation_energy_eV_per_atom": -0.728, "energy_above_hull_meV_per_atom": 0, "cohesive_energy_eV_per_atom": 5.85, "band_gap_eV": 0.0, "states_at_fermi_level_per_eV_per_atom": 0.1, "unenhanced_sommerfeld_coefficient_mJ_per_K2_per_mol_of_atoms": 0.23, "density_g_per_cm3": 8.02, "volume_Å3_per_atom": 13.74, "magnetic_order": "none", "formation_energy_with_spin_orbit_eV_per_atom": -0.724, "band_gap_with_spin_orbit_eV": 0.0, "states_at_fermi_level_with_spin_orbit_per_eV_per_atom": 0.1, "dimensions_of_bonding": 3, "is_polar": false, "nearest_neighbours_Å": {"Rh–B": 2.1, "Pt–B": 2.17, "Ca–B": 3.0}, "neighbours": {"Ca": "8 B (2 at 3.00, 4 at 3.18 and 2 at 3.29 Å), 8 Rh (4 at 3.05 and 4 at 3.23 Å), 2 Pt at 3.19 Å and 3 Ca (1 at 3.23 and 2 at 3.65 Å)", "Rh1": "4 B at 2.19 Å, 4 Rh (2 at 2.75 and 2 at 2.82 Å), 2 Pt at 2.80 Å and 4 Ca at 3.23 Å", "Rh2": "4 B at 2.10 Å, 4 Rh (2 at 2.75 and 2 at 2.82 Å) and 4 Ca at 3.05 Å", "Pt": "4 B at 2.17 Å, 4 Rh at 2.80 Å and 4 Ca at 3.19 Å", "B": "4 Rh (2 at 2.10 and 2 at 2.19 Å), 1 Pt at 2.17 Å and 4 Ca (1 at 3.00, 2 at 3.18 and 1 at 3.29 Å)"}, "lowest_mixture_of_other_formulas": [{"formula": "Ca3Rh8B6", "space_group": "Fmmm", "share_of_atoms": 0.751, "formation_energy_eV_per_atom": -0.698, "structure_is_from": "the Materials Project"}, {"formula": "Ca3Pt7B2", "space_group": "R-3m", "share_of_atoms": 0.156, "formation_energy_eV_per_atom": -0.917, "structure_is_by_analogy": true}, {"formula": "CaB6", "space_group": "Pm-3m", "share_of_atoms": 0.073, "formation_energy_eV_per_atom": -0.477, "structure_is_from": "the Materials Project"}, {"formula": "RhB", "space_group": "P6_3/mmc", "share_of_atoms": 0.021, "formation_energy_eV_per_atom": -0.435, "structure_is_from": "the Materials Project"}], "energy_above_that_mixture_meV_per_atom": -17}, "structure": {"cell": {"a": 5.496, "b": 9.764, "c": 11.269}, "sites": [["Ca", "8i", 0, 0, 0.3567], ["Rh", "8e", 0.25, 0.25, 0], ["Rh", "8f", 0.25, 0.25, 0.25], ["Pt", "4a", 0, 0, 0], ["B", "16m", 0, 0.1631, 0.1313]], "relaxed_in": "r²SCAN", "before_relaxation": {"source": "a calculated one, made by putting other elements into a structure from the Materials Project or the Crystallography Open Database and relaxing it with the learned potential PET-OMat", "space_group": "Fmmm", "cell": {"a": 5.533, "b": 9.863, "c": 11.289}, "sites": [["Ca", "8i", 0, 0, 0.3558], ["Rh", "8e", 0.25, 0.25, 0], ["Rh", "8f", 0.25, 0.25, 0.25], ["Pt", "4a", 0, 0, 0], ["B", "16m", 0, 0.1644, 0.1306]]}}, "notes_on_the_results": {"notes": ["The formation energy is relative to fcc Ca, fcc Rh, fcc Pt and α-rhombohedral B.", "No lower state came from starting with parallel spins."]}, "run_times": {"relaxation_and_ground_state": ["r²SCAN single point, 4 runs (11 atoms): from 11 s (240 k-points, light settings) to 18 s (240 k-points, spin-polarised, light settings) on 4 vCPUs (AMD EPYC), summing to 57 s.", "r²SCAN single point (11 atoms, 9×9×9 k-mesh): 8 s on 16 vCPUs (AMD EPYC).", "r²SCAN relaxation, 2 runs (11 atoms): 12 s (256 k-points, 7 steps) and 13 s (9×9×9 k-mesh, 3 steps) on 16 vCPUs (AMD EPYC).", "r²SCAN single point with band energies (11 atoms, 7×7×7 k-mesh, bands at 258 k-points): 8 s on 16 vCPUs (AMD EPYC).", "r²SCAN single point with density of states (11 atoms, 162 k-points, 1,296-point k-mesh for the density of states): 17 s on 16 vCPUs (AMD EPYC).", "r²SCAN+SOC single point with density of states (11 atoms, 162 k-points, 1,296-point k-mesh for the density of states): 32 s on 16 vCPUs (AMD EPYC).", "Together these used 28 vCPU-minutes."]}}